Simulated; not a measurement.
{"formula": "Ti3Cu4Al2", "space_group": "P-3m1", "property": "a calculation that gave no result", "of": {"calculation": "magnetocrystalline anisotropy", "settings": {"functional": "r2SCAN", "self-consistent": false}}, "method": {"name": "magnetocrystalline anisotropy, for the crystal as relaxed in r²SCAN", "program": "dft"}, "notes": ["The remaining notes are on the crystal's structure and ground state.", "r²SCAN can give a metal moments that are too large, or that the real one lacks, and can choose the wrong order."], "caution": "The crystal's structure or ground state is in some doubt; see the notes after the results.", "structure": {"cell": {"a": 4.263, "c": 7.957}, "sites": [["Ti", "1a", 0, 0, 0], ["Ti", "2d", "1/3", "2/3", 0.4227], ["Cu", "2c", 0, 0, 0.3375], ["Cu", "2d", "1/3", "2/3", 0.0961], ["Al", "2d", "1/3", "2/3", 0.7782]], "relaxed_in": "r²SCAN", "starting_structure": "a calculated one from the Alexandria database"}, "ground_state": {"method": "r²SCAN", "program": "dft", "energy_above_hull_meV_per_atom": 27, "magnetic_order": "antiferromagnetic", "kind_of_order_is_decided_in_this_method": false}, "notes_on_the_results": {"notes": ["The anisotropy is not settled, since the spins' response to spin–orbit coupling could not be solved.", "The remaining notes are on the crystal's structure and ground state.", "The magnetic order is undecided, since the lowest states are too close to rank with confidence."]}, "run_times": {"this_calculation": ["r²SCAN single point with force-theorem magnetic anisotropy, stopped by an error (18 atoms, 225 k-points, spin-polarised): 44 s on 16 vCPUs (AMD EPYC)."]}}